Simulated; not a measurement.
{"material": "amorphous Al₆₂Si₃₀Ba₈ oxynitride with 34% N", "nominal_atomic_percent": {"Al": 26.09, "Ba": 3.37, "N": 19.69, "O": 38.22, "Si": 12.63}, "how_its_cells_were_made": "The learned potential PET-MAD-S 1.6 cooled 6 melts of about 100 atoms (starting temperature 3800 to 4200 K) at 84 to 93 K/ps, with its pressure corrected to DFT's, to 45% of their starting temperature, and then to 300 K in a few ps. VASP, in r²SCAN+rVV10 without spin, then relaxed each glass's atoms and volume at 0 K. Springs kept the hot anions from pairing. So fast a quench leaves more disorder than a real glass has, and the composition may really crystallise or unmix.", "cells": 6, "density": {"method": "The volume that VASP's r²SCAN+rVV10 gave after the learned potential's quench.", "known_error": "It was 4% from the measured density (root mean square) in 45 oxide glasses and dense films.", "g_per_cm3": 3.28}, "thermal_conductivity": {"method": "Calculated by the harmonic theory of Allen and Feldman, in r²SCAN+rVV10 without spin, by our plane-wave PAW DFT code. That relaxed each cell's atoms again at its volume, to 0.003 eV/Å, and found its force constants by perturbation theory, at 500 eV and Γ. They were interpolated to 4×4×4 wavevectors, with the long-ranged forces of the Born charges. A mode's diffusivity sums its couplings to the others by the heat flux, and we gave that sum's delta function a Gaussian's standard deviation of 1.5 to 1.6 meV, which is four spacings of the lower half of the modes. The modes have Bose–Einstein statistics, and the structure is frozen at every temperature. Anharmonicity, the long free paths of sound waves, any electrons' heat and a film's interfaces are left out.", "known_error": "It usually reads low, and it failed its check on films. For about 55 bulk oxide glasses at room temperature, it gave a median 0.8 of the measured value, and 0.65 to 1.1 for eight in ten. About a quarter of those were measured as diffusivities, which we multiplied by our own heat capacities. For 19 oxide and nitride films the median was 0.8 too, but that range was 0.5 to 1.6, and it predicted the changes between one laboratory's films no better than assuming none. In–Zn and In–Ga–Zn oxides read 0.45 to 0.75, and no oxide of Hf or Zr could be checked. Other temperatures are nearly unchecked, and the cold values can be much lower still, as Si₃N₄'s was at 100 K.", "numerical_tests": "In tests on three to fourteen oxide cells each, other k-points, a higher cutoff or HSE06 moved the value at 300 K by under 2%. Twice the atoms moved Al₂O₃'s by 2%, and SiO₂'s by −1 ± 8%. VASP's force constants, with our own sum, agreed within 3% in two cells.", "cautions": ["Some of these results are doubtful; see the notes after them."], "at_300_k_w_per_m_k": 1.1, "its_standard_error_over_the_cells": 0.02, "by_cell_at_300_k_w_per_m_k": {"1": 1.11, "2": 1.11, "3": 1.1, "4": 1.06, "5": 1.06, "6": 1.17}, "thermal_diffusivity_at_300_k_mm2_per_s": 0.514, "by_temperature_w_per_m_k": {"100 K": 0.439, "150 K": 0.683, "200 K": 0.867, "250 K": 1.0, "300 K": 1.1, "400 K": 1.23, "500 K": 1.31, "600 K": 1.36}, "notes_on_the_results": {"cautions": ["In cell 5, some interpolated modes away from Γ are imaginary, and are left out."]}}, "minimum_thermal_conductivity": {"method": "Cahill and Pohl's formula, for comparison, with the speeds of sound from Voigt's averages of VASP's r²SCAN+rVV10 elastic constants. For those a learned potential proposed how the ions follow a strain.", "known_error": "For about 75 oxides and nitrides, the value at 300 K was a median 1.0 times the measured one, and 0.7 to 1.6 for eight in ten. Such cells' Young's moduli average about a fifth under the measured ones, so the speeds are probably a tenth low.", "longitudinal_and_transverse_speeds_km_per_s": [7.22, 4.12], "at_300_k_w_per_m_k": 1.3, "at_high_temperature_w_per_m_k": 1.6}, "thermodynamics": {"method": "Our harmonic sums over the same r²SCAN+rVV10 modes of our DFT code, at constant volume.", "known_error": "They weren't checked against measurements. They leave out anharmonicity, expansion, the glass transition and the configurational entropy.", "heat_capacity_j_per_g_k": {"100 K": 0.206, "150 K": 0.344, "200 K": 0.466, "250 K": 0.569, "300 K": 0.652, "400 K": 0.772, "500 K": 0.847, "600 K": 0.896}, "vibrational_entropy_at_300_k_j_per_k_and_mole_of_atoms": 13.8, "zero_point_energy_mev_per_atom": 94.2}, "vibrations": {"method": "Our sums over the same harmonic r²SCAN+rVV10 modes and Allen–Feldman diffusivities of our DFT code, with the cells pooled. A participation ratio is 1 where all atoms share a mode's energy equally.", "known_error": "They weren't checked against measurements. In four cells of various glasses, VASP's wavenumbers agreed within about 5 cm⁻¹ (root mean square). So small a cell describes the lowest band poorly, and overstates a localised mode's participation ratio.", "columns": ["per cent of the modes", "their mean diffusivity in mm²/s", "per cent of the conductivity at 300 K", "their mean participation ratio at Γ", "per cent of the infrared intensity at Γ, by the Born charges of every cell"], "by_wavenumber_per_cm": {"0 to 100": [4.3, 0.698, 9.2, 0.07, 0.8], "100 to 200": [10.7, 0.683, 21.7, 0.42, 1.7], "200 to 300": [13.8, 0.643, 24.3, 0.47, 3.1], "300 to 400": [13.6, 0.56, 18.8, 0.46, 6.0], "400 to 500": [11.1, 0.444, 10.5, 0.46, 7.9], "500 to 600": [9.8, 0.363, 6.4, 0.39, 10.2], "600 to 700": [9.6, 0.306, 4.3, 0.35, 14.1], "700 to 800": [8.2, 0.216, 2.1, 0.24, 17.1], "800 to 900": [7.1, 0.188, 1.2, 0.16, 16.0], "900 to 1000": [6.8, 0.208, 1.0, 0.15, 14.3], "1000 to 1100": [3.9, 0.216, 0.5, 0.1, 6.9], "1100 to 1200": [1.1, 0.105, 0.0, 0.04, 1.8]}}, "dielectric_response": {"method": "Perturbation theory in r²SCAN+rVV10 by our DFT code, on a shifted 2×2×2 mesh, with the ions' part from the harmonic modes at Γ. One soft mode can dominate that part in a cell, so these are medians over every cell.", "known_error": "These weren't themselves checked against measurements. In 356 oxide cells both constants were a median 2% above those of a method in VASP, whose static constant erred by about 25% against measured oxides. That one was 1.6 to 1.8 times too high for five of nine films with much La or Zr, and only 0.4 to 0.6 of the four highest measured constants, those of Nb₂O₅, SrTa₂O₆, LaLuO₃ and a bismuth borate.", "electronic_dielectric_constant": 3.17, "static_dielectric_constant": 9.26, "mean_born_charges_e": {"Al": 2.68, "Ba": 2.71, "N": -2.23, "O": -1.93, "Si": 3.06}}, "run_times": ["r²SCAN+rVV10 relaxation, perturbation theory with a field and Allen–Feldman sums in our DFT code, 6 runs (97 to 102 atoms): 350 to 492 s each on 16 vCPUs (AMD EPYC)."]}